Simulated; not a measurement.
{"host": "amorphous W₅₀Si₂₀N₃₀", "what": "The cells of an amorphous conductor, as hosts for diffusing guests.", "lab_check": "Only four hosts' densities were compared with measured ones, and with no pass mark. The main method's was 3% under that of Ta–Si–N (from Pokela et al.'s atomic density, 1991), 7% over that of Ni–P (Ogi et al., 2002), 0.2% under that of CuZr (as quoted in arXiv:2508.11989), and 3% under that of Pd₄Si (as quoted by Rodríguez et al., 2022).", "method": "Plane-wave PAW r²SCAN, with a Gaussian smearing of 0.1 eV. The lattices and values are on a shifted 2×2×2 mesh, and the atoms were last relaxed at the one k-point (¼, ¼, ¼). PBEsol's and RPBE's densities only scale those cells to the same pressure. The states at the Fermi level are a mean over 0.5 eV, of both spins. Neighbours lie within 0.45 Å of the sum of the two covalent radii.", "note": "These cells have only 0.4 to 0.9 N beside each Si, against 2.2 to 3.2 in our W–Si–N glasses with more N. So fast a quench may leave too few Si–N bonds, and the effect on these values is untested.", "cells": "3 periodic cells with no surface, chosen from four or five for a low energy and no strong Bragg peak, though so small a cell can be partly ordered or demixed. Learned potentials quenched them from the melt (NEP89, under 1 GPa, at about 8 and 30 K/ps; PET-MAD-S 1.6 at about 200 K/ps), with springs to keep hot anions from pairing. The learned PET-MAD-S 1.6 annealed each briefly and kept whichever of 340 or more local disturbances, swaps of unlike atoms among them, lowered it, and r²SCAN relaxed it to about zero stress. Such a glass can still settle further, and a deposited film can be more porous, less pure or crystalline.", "atoms_in_a_cell": {"N": 33, "Si": 22, "W": 55}, "in_r²SCAN_without_spin": {"density_g_cm3": 13.04, "one_cell's_rough_bulk_modulus_GPa": 250, "states_at_the_Fermi_level_per_eV_and_atom": 0.35, "mean_Bader_charges_e": {"N": -1.6, "Si": 0.22, "W": 0.87}}, "density_g_cm3": {"r²SCAN": 13.04, "PBEsol": 13.18, "RPBE": 12.67}, "neighbours_in_r²SCAN": {"Si around N": {"count": 0.43, "mean_Å": 1.8}, "W around N": {"count": 4.01, "mean_Å": 2.11}, "N around Si": {"count": 0.65, "mean_Å": 1.8}, "Si around Si": {"count": 0.73, "mean_Å": 2.51}, "W around Si": {"count": 6.41, "mean_Å": 2.68}, "N around W": {"count": 2.41, "mean_Å": 2.11}, "Si around W": {"count": 2.56, "mean_Å": 2.68}, "W around W": {"count": 8.21, "mean_Å": 3.03}}, "cells_in_r²SCAN_Å": [{"lattice": [[11.28, -0.304, -0.173], [-0.308, 11.044, 0.084], [-0.174, 0.085, 11.371]], "atoms": "N 6.13 1.05 7.09; N 8.56 9.20 3.21; N -0.11 4.26 3.08; N 3.18 8.58 9.81; N 4.26 6.28 1.56; N 6.86 0.48 10.66; N 0.52 9.44 6.47; N 5.99 3.31 0.04; N 4.42 1.34 10.54; N 3.15 5.44 3.83; N 5.36 0.86 4.69; N 6.18 10.52 1.69; N 2.41 6.71 7.40; N 0.02 3.12 0.33; N 4.68 9.09 3.80; N 3.05 4.40 9.03; N 4.79 6.45 8.52; N 9.78 9.65 0.94; N 8.39 3.04 4.94; N 2.84 2.25 2.48; N 6.24 5.30 3.23; N 10.63 1.70 5.93; N 2.43 8.32 4.78; N 9.14 10.48 6.03; N 4.04 8.89 6.97; N 7.11 2.38 9.02; N 3.69 0.37 8.18; N 4.75 6.89 5.60; N 7.14 4.94 9.69; N 4.18 4.41 6.13; N 9.89 9.26 9.61; N 2.18 4.61 1.33; N 5.42 8.17 10.38; Si 7.47 7.81 7.44; Si 7.36 3.25 10.55; Si 2.53 1.12 5.55; Si 3.14 10.02 4.48; Si 5.18 5.72 6.93; Si 7.95 9.56 9.34; Si 8.66 5.34 1.50; Si 0.29 6.44 10.17; Si 1.32 1.27 9.92; Si 1.74 10.32 0.85; Si 7.02 3.81 5.77; Si 1.35 8.81 9.60; Si 10.99 6.90 1.90; Si 3.23 7.59 6.18; Si 5.92 3.26 8.04; Si 10.14 5.11 8.17; Si 8.56 0.84 10.88; Si 6.98 0.12 4.56; Si 8.66 1.91 8.15; Si 10.57 1.04 2.95; Si 2.54 3.56 6.22; Si 0.21 5.53 5.71; W 1.05 2.98 2.02; W 5.86 1.35 0.90; W 11.22 0.52 0.44; W 8.94 7.10 3.21; W 8.60 -0.19 1.89; W 9.32 2.81 0.88; W 10.65 9.49 2.79; W 3.13 1.55 0.55; W 4.09 10.09 1.95; W 6.35 9.59 11.33; W 10.20 0.23 9.14; W 0.16 8.09 4.95; W 6.88 6.29 4.89; W 1.45 10.75 7.77; W 0.72 2.05 7.53; W 6.87 6.96 9.89; W 7.63 5.31 7.67; W 4.62 1.94 3.16; W 4.93 4.77 9.88; W 5.82 8.73 5.63; W 3.55 2.32 8.90; W 9.02 5.15 10.50; W 7.34 10.70 7.09; W 1.30 5.65 3.45; W 1.87 3.96 10.72; W 6.34 6.62 1.65; W 8.07 2.04 3.22; W 3.14 10.60 10.14; W 4.37 10.82 6.55; W 10.73 2.99 9.56; W 4.86 2.41 6.04; W 0.49 2.99 4.72; W 1.92 0.53 3.10; W 2.87 6.49 9.44; W 6.70 3.75 2.00; W 9.50 7.34 9.16; W 10.05 9.21 7.41; W 1.77 8.57 2.62; W -0.03 0.21 5.43; W 5.32 8.86 8.51; W 9.37 6.53 6.05; W 6.54 8.87 2.94; W 5.75 0.60 9.03; W 9.44 4.40 3.76; W 4.14 7.95 0.37; W 1.30 4.78 7.98; W 4.78 4.43 4.16; W 9.71 3.41 6.42; W 8.42 8.86 5.16; W 4.26 4.40 0.85; W 0.47 7.38 7.66; W 8.59 7.82 0.56; W 3.87 7.28 3.22; W -0.08 8.80 0.14; W 1.86 6.52 0.78"}, {"lattice": [[11.345, -0.11, 0.092], [-0.107, 10.987, 0.092], [0.093, 0.093, 11.532]], "atoms": "N 5.06 10.50 4.42; N 5.88 5.05 0.92; N 1.83 9.69 8.05; N 10.36 5.05 10.68; N 9.34 2.80 8.22; N 6.38 5.10 4.33; N 8.36 6.14 2.10; N 0.36 5.84 6.81; N 3.06 1.00 6.04; N 1.94 2.23 8.57; N 0.11 2.37 6.31; N 10.42 7.51 7.89; N 10.90 3.79 1.40; N 7.79 10.08 3.67; N 10.63 7.31 4.83; N 4.48 10.70 8.38; N 10.07 4.57 5.04; N 11.21 2.42 10.53; N 6.15 1.39 6.73; N 11.01 1.70 3.03; N 6.50 9.79 6.56; N 4.15 7.31 10.04; N 9.25 1.19 5.34; N 3.68 9.18 6.42; N 5.63 7.81 8.15; N 2.82 7.00 7.61; N 4.81 7.19 2.12; N 1.33 4.78 9.12; N 2.66 1.12 2.21; N 1.70 7.83 11.31; N 6.27 10.28 10.14; N 8.04 6.24 7.64; N 7.63 3.00 9.93; Si 10.71 10.76 9.14; Si 5.62 1.48 0.77; Si 8.64 7.80 4.77; Si 7.93 2.90 2.65; Si 4.12 2.64 10.93; Si 7.17 8.73 2.73; Si 6.04 6.80 0.98; Si 5.23 2.52 3.70; Si 2.77 5.23 0.67; Si 9.95 9.51 2.03; Si 0.93 7.25 3.96; Si 8.94 9.76 7.92; Si 7.42 6.06 10.54; Si 2.96 4.28 6.57; Si 5.17 9.28 5.61; Si 2.38 2.56 1.13; Si 8.15 0.91 0.85; Si 2.27 9.19 3.66; Si 10.29 9.14 10.96; Si 5.58 4.22 8.47; Si 0.45 10.76 0.60; Si 2.34 3.89 3.18; W 2.97 10.45 1.26; W 3.15 6.43 2.90; W 1.01 8.51 1.61; W 11.00 5.72 8.81; W 2.24 6.52 9.76; W 4.57 3.73 1.62; W 10.90 3.62 3.53; W 4.66 6.22 7.37; W 9.43 3.10 6.23; W 8.27 10.30 5.62; W 9.22 1.81 10.17; W 0.61 5.56 2.08; W 3.07 3.84 8.96; W 3.05 7.45 5.43; W 6.05 9.99 0.74; W 1.85 10.19 5.86; W 4.57 2.36 6.08; W 10.91 9.32 4.49; W 7.08 3.54 0.19; W 8.31 5.14 3.96; W 7.15 7.85 6.75; W 9.23 0.70 3.28; W 3.71 8.75 8.48; W 8.29 10.35 10.31; W 4.45 4.78 4.66; W 3.51 0.61 3.98; W 8.66 4.72 8.82; W 0.88 4.28 11.08; W 10.71 1.77 0.98; W 1.10 5.16 5.19; W 4.25 10.82 10.48; W 6.43 0.33 2.99; W 7.36 2.07 5.13; W 1.43 9.54 10.15; W 9.67 6.09 6.39; W 11.30 2.02 8.42; W 4.63 9.05 2.96; W 6.95 4.90 6.40; W 6.55 10.92 8.23; W 1.74 2.49 5.19; W 1.82 1.56 10.52; W 8.25 7.76 0.66; W 1.04 7.92 7.58; W 9.23 4.85 0.92; W 10.00 7.08 2.74; W 2.78 0.46 8.19; W 6.01 8.19 10.20; W 4.86 5.42 10.59; W 0.92 0.36 3.08; W 3.67 7.84 0.41; W 11.14 6.91 11.27; W 10.84 0.30 6.38; W 8.85 7.60 9.28; W 5.99 7.09 4.57; W 7.27 2.45 8.00"}, {"lattice": [[11.201, -0.035, -0.262], [-0.033, 11.453, -0.312], [-0.26, -0.316, 11.103]], "atoms": "N 6.80 9.21 9.92; N 9.71 8.44 7.10; N 8.40 9.61 4.77; N 3.92 7.69 2.49; N 10.07 1.51 6.45; N 6.32 6.76 4.00; N 2.74 6.12 10.60; N 6.59 2.47 0.32; N 10.55 10.88 8.05; N 0.39 -0.07 5.77; N 10.47 10.63 2.96; N 3.11 2.97 0.66; N 1.23 2.84 9.41; N 6.52 9.02 2.92; N 8.59 6.22 5.59; N 8.62 0.89 0.66; N 5.50 10.85 4.77; N 2.71 7.12 5.58; N 1.15 8.08 7.82; N 4.86 9.57 7.82; N 3.57 0.18 10.89; N 4.90 4.67 0.96; N 8.17 -0.17 6.87; N 0.99 4.15 6.68; N 3.41 4.99 8.25; N 0.45 9.17 10.50; N 0.21 5.58 9.65; N 2.23 10.44 7.32; N 8.03 5.18 2.37; N 5.88 0.35 9.45; N 4.35 9.76 0.73; N 2.74 10.20 4.54; N 9.73 3.32 8.03; Si 10.28 3.25 2.30; Si 7.38 1.52 4.71; Si 4.61 4.30 4.81; Si 3.34 1.83 6.51; Si 2.65 4.95 3.43; Si 3.03 9.38 8.45; Si 10.09 7.56 2.55; Si 6.50 3.54 8.85; Si 9.65 7.84 -0.39; Si 2.52 2.41 4.32; Si 6.53 6.93 0.23; Si 6.42 1.80 1.96; Si 2.87 0.12 3.78; Si 1.32 7.98 2.37; Si 5.74 8.38 4.44; Si 8.74 10.88 8.19; Si 1.91 0.61 8.18; Si 1.47 0.24 1.70; Si 10.98 5.38 6.37; Si 6.77 7.37 7.04; Si 6.94 5.62 5.18; Si -0.11 10.76 10.00; W 5.38 1.37 7.78; W 8.30 1.88 7.45; W 0.88 2.07 6.39; W 0.81 6.95 4.72; W 8.35 8.39 8.60; W 1.06 7.46 -0.08; W 3.18 8.32 4.11; W 10.76 1.65 8.62; W 9.57 -0.18 5.25; W 4.98 10.23 9.97; W 10.83 7.10 8.34; W 8.95 3.57 9.86; W 9.52 8.04 5.09; W 10.56 1.51 0.43; W 8.65 10.45 -0.27; W 0.22 9.48 6.85; W 8.76 1.10 2.67; W 4.09 7.74 0.55; W 6.54 3.29 6.20; W 4.43 0.24 1.85; W 8.61 9.66 2.67; W 9.45 5.29 3.87; W 0.71 9.74 4.25; W 2.82 4.98 0.83; W 6.89 4.40 0.79; W 7.63 1.33 10.02; W 4.63 5.11 10.01; W 3.09 3.03 8.66; W 5.35 5.36 7.36; W 0.34 1.03 3.81; W 0.22 4.06 10.72; W 2.63 6.99 8.76; W 0.62 4.05 4.58; W 10.96 9.69 1.07; W 6.60 9.81 6.30; W 4.15 10.67 6.14; W 0.49 5.57 2.21; W 4.90 1.63 4.59; W 9.33 5.62 0.86; W 6.35 11.08 3.04; W 6.44 9.40 0.86; W 2.63 10.15 -0.32; W 7.62 5.89 9.33; W 8.65 4.76 7.20; W 1.53 2.87 2.02; W 7.56 7.21 2.41; W 4.27 3.17 2.33; W 6.95 3.70 3.51; W 2.72 5.30 6.31; W 9.48 2.73 4.84; W 5.53 7.74 9.19; W 4.67 1.79 10.32; W 1.78 1.24 10.64; W 4.90 5.81 2.67; W 4.27 7.83 6.69"}], "run_times": ["r²SCAN relaxations of a host's cell, and its pressures in PBEsol and RPBE, in the DFT code, 2 runs (110 atoms): 50 to 57 s each on one H200.", "r²SCAN relaxations of a host's cell, and its pressures in PBEsol and RPBE, in the DFT code, 2 runs (110 atoms): 45 to 52 s each on one H100.", "a search for open vacancies on the learned potential PET-MAD-S 1.6, 3 runs (110 atoms): 1,172 to 2,227 s each on 8 vCPUs (AMD EPYC, Intel Xeon).", "a search for paths on the learned potential PET-MAD-S 1.6, 3 runs (109 atoms): 1,672 to 2,923 s each on 4 vCPUs (AMD EPYC, Intel Xeon).", "r²SCAN relaxations and elastic bands in the DFT code, for a hop into a vacancy, 12 runs (109 atoms): 31 to 91 s each on one H200.", "searches for lower electronic states, and single points in r²SCAN, PBEsol and RPBE, in the DFT code, 3 runs (110 atoms): 29 to 40 s each on one H200.", "r²SCAN relaxations at two volumes in the DFT code (110 atoms): 12 s on one H200."]}